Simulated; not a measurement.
{"formula": "Ag3AsO4", "space_group": "P-43n", "property": "barrier to an ion's migration", "of": {"ion": "Ag", "charge": 1, "mechanism": "vacancy", "path": "the easiest"}, "method": {"name": "HSE06 in a supercell, on paths from nudged elastic bands in the learned potential PET-MAD", "program": "The DFT code, with UPET 0.3.1 and ASE 3.30 for the paths", "known_error": "In our tests on 21 barriers of charged defects in insulators, nearly all of them vacancies, HSE06 missed the measured one by 0.16 eV on average and was too low in 17, where r²SCAN missed by 0.13 eV."}, "notes": ["The barrier is the least energy, above the lowest form of one isolated vacancy, at which the hops that were found join into an endless path. The energy to make the vacancy, its binding to other defects, and zero-point motion are left out.", "The supercell has 64 atoms and repeats every 10.6 Å, with the crystal's lattice held. The vacancy is made by removing Ag⁺, against a uniform background charge, so no polaron goes with it. The lattice is r²SCAN's, and HSE06's own could give another barrier. The potential has no notion of charge, so its own energies may be those of another charge.", "The potential's own figures and the size corrections come from structures that the learned potential PET-MAD relaxed and DFT didn't. The potential was trained on r²SCAN, and has no notion of charge.", "Each energy has its own size correction, for the strain between the defect and its periodic copies, which the potential finds in a cell of 256 atoms.", "HSE06 samples the supercell's whole zone with a mesh of 8 k-points.", "The search follows a limited number of forms and hops, and can miss a lower path.", "Fixed settings of the search for hops, unless a run says otherwise: BFGS relaxes the defect's forms to 0.015 eV/Å or for 150 steps, whichever comes first. Each hop is first relaxed halfway along, in up to 5 of the roomiest ways past the atoms in between. Only hops that may bear on a barrier, and a few more, get a band, by one of those ways. Another way gets one only if its middle lies below that band's top, so a lower way can be missed. A band starts with 5 to 9 images between its ends, and has springs of 1 eV/Å² and the improved tangent. FIRE moves it to 0.3 eV/Å or for 25 steps, and then, with its top image climbing and looser limits for the others, to 0.04 eV/Å or for 80 steps. A band that passes a resting place is split there. A top image that hasn't settled is then moved on its own, by BFGS. A hop is given up if its ends relax to other places, if over 0.12 eV/Å is left on its top image, or if an atom jumps over 2.2 Å between images. In a larger cell BFGS relaxes each form and saddle to 0.01 eV/Å or for 110 steps, with a saddle kept from moving along its band. Any band still running 120 minutes into the search is stopped, and so is any relaxation at 180 minutes.", "Fixed settings of DFT's correction of a hop: it takes up to 10 quasi-Newton steps, which start from the potential's force constants and move no atom over 0.2 Å. They end once the next is predicted to change the energy by under 0.02 eV, or 0.06 after the last that is allowed, and that change is added. A saddle whose first forces reach 0.15 eV/Å (rms) is also tested by a step off it, if any step is left. HSE06 takes its own such steps after the semilocal functional's, from that one's geometry and force constants wherever it has settled the cell.", "The remaining notes are on the crystal's structure and ground state.", "A real form can lie above another if it is made at high pressure or temperature. DFT can also misrank two forms, as r²SCAN puts rutile above anatase, and hcp Co above bcc.", "r²SCAN puts Cu's and Ag's filled d levels too high, so such a compound's gap is typically 0.8 to 1.5 eV too narrow, and can close."], "caution": "Some of these results are doubtful; see the notes after them.", "values": {"barrier_eV": 0.08, "path_crosses_the_crystal": "along ⟨100⟩, or along a like direction in a separate row", "hops_calculated_in_DFT": [{"between": "two Ag sites", "length_Å": 3.07, "direction": "along ⟨100⟩", "saddle_above_the_lowest_form_eV": 0.08}], "neighbours_of_the_moving_ion": {"at_the_limiting_saddle": "4 O at 2.37 to 2.69 Å, 1 more O at 3.06 Å and 2 As at 3.10 Å", "nearest_other_atom_there": "O at 3.10 Å", "nearest_O_there_had_they_not_moved": "2.45 to 2.55 Å", "nearest_O_when_it_is_on_its_lattice_site": "4 at 2.37 Å"}, "size_correction_in_the_barrier_eV": -0.02, "by_the_learned_potential_alone": {"barrier_eV": 0.09, "energies_along_the_limiting_hop_without_size_correction_eV": [0.01, 0.02, 0.03, 0.09, 0.1, 0.06, 0.01], "limiting_hop_bows_by_Å": 0.0}}, "structure": {"cell": {"a": 6.139}, "sites": [["Ag", "6c", 0.25, 0.5, 0], ["As", "2a", 0, 0, 0], ["O", "8e", 0.1601, 0.1601, 0.1601]], "relaxed_in": "r²SCAN", "starting_structure": "a calculated one from the Materials Project"}, "ground_state": {"method": "r²SCAN", "program": "dft", "energy_above_hull_meV_per_atom": 9, "magnetic_order": "none"}, "notes_on_the_results": {"notes": ["In PET-MAD the perfect supercell is slightly unstable: relaxed from small random shifts, its atoms end up to 0.34 Å from their sites, and its energy falls by 3.4 meV per atom, or 0.22 eV in all. The hops are those of the distorted supercell, with one of each kind standing for the rest.", "For comparison, r²SCAN by the DFT code puts the limiting saddle 0.07 eV above the same form of the vacancy, with the same correction for the cell's size, where HSE06 has 0.08.", "On the vacancy as r²SCAN had relaxed it, HSE06 found forces of 0.26 eV/Å (rms), and took 1 step, which moved atoms by up to 0.10 Å. On the saddle as r²SCAN had relaxed it, HSE06 found forces of 0.26 eV/Å (rms), and took 1 step, which moved atoms by up to 0.15 Å.", "Of 2 candidate hops, the potential has a finished band for each. With no correction for the cell's size, it has the limiting hop's top at 0.10 eV. The lowest hop that this calculation left to the potential is one of 3.76 Å along ⟨211⟩, with its top at 0.27 eV.", "HSE06's barrier was sought only for the easiest path. In the semilocal functional, the easiest path takes 0.07 eV, and joining hops into one network in all three directions takes 0.28 eV, by a calculation that rests partly on structures which only the potential relaxed.", "In the supercell the potential has 0.10 eV for the saddle that limits its own easiest path, and on the same structures, with no atom moved, a second potential, PET-OMat, has 0.08 eV.", "The remaining notes are on the crystal's structure and ground state.", "The crystal lies 9 meV per atom above another structure of this formula, one built by analogy with a form of Ag₃VO₄, in space group C2/c."]}, "run_times": {"this_property": ["HSE06 single point (16 atoms, 32 k-points): 18 s on 16 vCPUs (AMD EPYC).", "HSE06 single point, 5 runs (63 atoms, 2×2×2 k-mesh, charged cell): 65 to 87 s each on 32 vCPUs (AMD EPYC), summing to 6.6 min.", "r²SCAN single point (16 atoms, 32 k-points): 8 s on 4 vCPUs (AMD EPYC).", "r²SCAN single point, 4 runs (63 atoms, 4×4×4 k-mesh, charged cell): 2.8 to 3.6 min each on 16 vCPUs (AMD EPYC), summing to 12 min.", "The learned potential PET-MAD, relaxations and nudged elastic bands for a vacancy's hops, then single points of the smaller cell in PET-OMat (63 atoms, at least 2 paths, minima and saddles relaxed again with 255 atoms): 2.2 min on 16 vCPUs (Intel Xeon).", "The learned potential PET-MAD, finite-difference Hessian to precondition DFT's steps, 2 runs (63 atoms): 43 to 44 s each on 4 vCPUs (Intel Xeon).", "Together these used 7.6 vCPU-hours."]}}